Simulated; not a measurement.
{"formula": "Sr0.629Ba0.371O2", "space_group": "I4/mmm", "property": "random alloy", "of": {"alloy": "Sr1-xBaxO2", "x": 0.371}, "method": {"name": "r²SCAN on a special quasirandom cell of 105 atoms, at 0 K and without the entropy of mixing; the gap is HSE06's without spin–orbit coupling, self-consistent on one k-point, plus what a dense mesh adds in the end members, and with degenerate band edges averaged", "program": "The DFT code, and icet 4.0 for the arrangement", "known_error": "In our tests on seven alloys with a gap and no moments, whose interaction parameters were between 0 and 0.25 eV, those lay 0.03 eV from measured or fitted values on average, usually above."}, "notes": ["The distances are means over each shared site's 10 nearest atoms.", "The formation energy is relative to bcc Ba, fcc Sr (ferromagnetic in r²SCAN, unlike the real metal; the moments lower that metal by about 8 meV per Sr atom) and O₂ molecules."], "structure": {"cell": {"a": 3.723, "c": 6.604}, "sites": [[{"Sr": 0.629, "Ba": 0.371}, "2a", 0, 0, 0], ["O", "4e", 0, 0, 0.3938]], "relaxed_in": "r²SCAN", "starting_structure": "one between the relaxed SrO2 and BaO2, both begun in the structure of SrO2, which is a measured one from the Crystallography Open Database"}, "values": {"band_gap_eV": null, "end_members_gaps_in_this_structure_eV": {"SrO2": 4.68, "BaO2": 3.82}, "mixing_energy_meV_per_atom": 9.9, "interaction_parameter_eV_per_shared_site": 0.128, "formation_energy_eV_per_atom": -2.078, "density_g_per_cm3": 5.01, "volume_Å3_per_atom": 15.25, "volume_above_vegards_law_percent": 2.5, "mean_nearest_neighbour_distances_Å": {"Sr–O": 2.68, "Ba–O": 2.76}}, "ground_state": {"method": "r²SCAN", "program": "dft", "energy_above_hull_meV_per_atom": 16}, "notes_on_the_results": {"notes": ["Its gap in HSE06 has no value. Taken as they stand, this cell's levels give 4.75 eV, but that is 0.4 eV above the line between the end members' gaps, and so small a cell probably lacks the clusters that would narrow it.", "Among measured and predicted phases the hull is of SrO2 (C2/c) and BaO2 (I4/mmm), and lies 6 meV per atom below the end members in this structure, from which the mixing energy is taken.", "The structure is the supercell's average, in SrO2's symmetry, and the atoms lie up to 0.45 Å from its sites. A learned potential took the relaxation's first steps, and DFT finished it.", "The SrO₂ on the hull lies 9 meV per atom below a measured form, which is in space group I4/mmm (COD 1010114)."]}, "run_times": {"this_property": ["r²SCAN single point, 2 runs (3 atoms): 4 s (200 k-points, spin-polarised) and 4 s (864 k-points) on 4 vCPUs (Intel Xeon 6975P-C).", "r²SCAN relaxation (3 atoms, 200 k-points, 6 steps): 3 s on 4 vCPUs (AMD EPYC 9R45).", "r²SCAN single point with band energies, 2 runs (3 atoms, 200 k-points): 4 s (bands at 10 k-points) and 5 s (bands at 114 k-points) on 4 vCPUs (AMD EPYC).", "The learned potential PET-MAD, first guess at the structure, which DFT may not use (3 atoms): 11 s on 4 vCPUs (AMD EPYC).", "r²SCAN single point, 4 runs (3 atoms): from 5 s to 7 s (both of those: 280 k-points) on 4 vCPUs (AMD EPYC), summing to 24 s.", "r²SCAN relaxation (3 atoms, 200 k-points, 5 steps): 7 s on 4 vCPUs (AMD EPYC).", "r²SCAN relaxation (105 atoms, 2×2×2 k-mesh, 10 steps): 2.1 min on 16 vCPUs (AMD EPYC).", "r²SCAN single point with band energies, 4 runs (3 atoms): from 4 s (35 k-points, bands at 3 k-points) to 6 s (200 k-points, bands at 105 k-points) on 4 vCPUs (AMD EPYC), summing to 20 s.", "r²SCAN single point with band energies (105 atoms, 1 k-point, bands at 9 k-points): 59 s on 16 vCPUs (AMD EPYC).", "The learned potential PET-MAD, relaxations of the shaken end members, with the choice of their supercell (105 atoms): 67 s on 4 vCPUs (AMD EPYC).", "HSE06 single point with band energies, 4 runs (3 atoms, bands at 3 k-points): from 5 s (128 k-points) to 6 s (35 k-points) on 16 vCPUs (AMD EPYC), summing to 21 s.", "icet and the learned potential PET-MAD, search for a special quasirandom structure, and its relaxation to start DFT from (105 atoms): 1.9 min on 4 vCPUs (AMD EPYC).", "r²SCAN+SOC single point with band energies, 2 runs (3 atoms, 35 k-points, bands at 3 k-points): 5 to 7 s each on 4 vCPUs (AMD EPYC).", "HSE06 single point with unfolded bands (105 atoms, 1 k-point, bands at 2 k-points): 15 min on 16 vCPUs (AMD EPYC).", "Together these used 5.2 vCPU-hours.", "Its runs, timed or not, include those on its pure end members."]}}